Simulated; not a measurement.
{"formula": "UB4O8", "space_group": "C2/c", "property": "lattice thermal conductivity", "of": {"temperature_K": 600}, "method": {"name": "the phonons' Boltzmann equation with three-phonon, four-phonon and isotope scattering but none by spins, and wave-like tunnelling between branches, on forces from r²SCAN+U", "program": "The DFT code, phono3py 4.13 and FourPhonon 1.3, with our own scripts for the force constants", "known_error": "In our test of r²SCAN near 300 K on 44 crystals that are bonded in three dimensions, it lay typically 13% above single crystals' measured values and 50% above polycrystals', and one in ten was off by a factor of 2. None of those was a metal or a magnet, or held hydrogen."}, "notes": ["The crystal is taken as perfectly ordered, and any mixing of its elements on one kind of site, as in a solid solution, would usually lower the conductivity, and greatly if their masses differ widely.", "The conductivity is a mean over directions, for the perfect lattice as it is at 0 K, whether or not that survives to this temperature.", "The force constants were fitted to the forces in 70 randomly displaced supercells, with Born charges found by perturbation theory with PBEsol+U, on the crystal as relaxed in that, with a U of 4 eV on uranium.", "The forces are those of the ferromagnetic state that was calculated, at 0 K. Heat that the spins carry is left out, and so is their scattering of phonons. That scattering would lower the lattice's part, above all where the spins are disordered. In our test at 300 K, MnF₂, MnO and MnTe, and NiO and Fe₂O₃ with a U, came out at 0.7 to 1.4 times their measured conductivities, but Cr₂O₃ at 3.4 times.", "The strongest bonds set the cubic forces' share, which says little of a loosely held atom.", "The carriers' medians are weighted by the heat that each mode carries, and that of the free path needn't be the product of the other two. These medians follow whichever modes still carry the heat, so more scattering can raise them.", "Branches are counted from the lowest at each wavevector.", "The phonons' mesh has 210 wavevectors, and a listed mode's share of the heat is that of all its equivalent wavevectors together. The modes nearest Γ also stand for the longer waves that the mesh misses, so their shares, and those of the lowest frequencies, depend on the mesh.", "Tunnelling between branches is in the conductivity, and is left out of the shares of the heat and of the medians.", "The heat capacity and the diffusivity too are the vibrations' alone.", "Wavevectors q are in the reciprocal axes of the conventional cell.", "The vibrations are calculated without spin–orbit coupling, which can shift them with such heavy atoms.", "The remaining notes are on the crystal's structure and ground state.", "The ground state's moments on uranium are the spins alone, without the orbital moments that spin–orbit coupling brings. The real moments on uranium, and their order, may be quite different, or they may vanish.", "In our tests on UO₂, CeO₂ and CeF₃, the gap in r²SCAN+U was about 1 to 3 eV too narrow (against the measured gaps in Chen and Kaltsoyannis, J. Phys. Chem. C 126, 11426, 2022; Lukens et al., Chemical Science, 2023; and Itoh et al., Journal of Luminescence, 2009).", "r²SCAN+U can choose the wrong magnetic order, or give one to a crystal that really has none."], "caution": "The crystal's structure or ground state is in some doubt; see the notes after the results.", "structure": {"cell": {"a": 15.898, "b": 4.222, "c": 7.264, "beta": 114.11}, "sites": [["U", "4e", 0, 0.1632, 0.25], ["B", "8f", 0.1402, 0.3129, 0.9959], ["B", "8f", 0.1951, 0.1963, 0.7047], ["O", "8f", 0.0519, 0.231, 0.9967], ["O", "8f", 0.132, 0.1953, 0.8015], ["O", "8f", 0.1547, 0.3493, 0.5109], ["O", "8f", 0.2164, 0.1455, 0.1691]], "relaxed_in": "r²SCAN+U (U = 1 eV on uranium)", "starting_structure": "a calculated one from the Materials Project"}, "values": {"conductivity_W_per_m_K": 6.4, "conductivity_by_axis_W_per_m_K": {"a": 6.1, "b": 6.6, "c": 6.8}, "principal_conductivities_W_per_m_K": [5.7, 6.6, 6.8], "isotopically_pure_conductivity_W_per_m_K": 6.4, "conductivity_in_100_nm_grains_W_per_m_K": 5.0, "conductivity_by_axis_within_one_100_nm_grain_W_per_m_K": {"a": 4.1, "b": 5.7, "c": 5.5}, "frequency_below_which_heat_is_carried_in_100_nm_grains_cm-1": {"50%": 185, "90%": 649}, "percent_of_heat_by_the_lowest_three_branches_in_100_nm_grains": 38, "lattice_thermal_diffusivity_mm2_per_s": 1.6, "isochoric_heat_capacity_MJ_per_m3_K": 3.91, "heat_carriers": {"median_free_path_nm": 14, "median_speed_km_per_s": 3.1, "median_lifetime_ps": 6.5, "percent_of_heat_capacity_that_carries_half_the_heat": 0.89}, "frequency_below_which_heat_is_carried_cm-1": {"50%": 83, "90%": 591}, "percent_of_heat_by_frequency_cm-1": {"0 to 100": 53, "100 to 200": 11, "200 to 300": 11, "300 to 400": 7, "400 to 500": 5, "500 to 600": 3, "600 to 700": 3, "700 to 800": 2, "over 800": 4}, "percent_of_heat_by_branch": {"1": 19, "2": 18, "3": 16, "4": 1, "5": 4, "6": 2, "7 to 78": 40}, "modes_that_carry_the_most_heat": [{"branch": 3, "at": "q = (1/3, 0, 0)", "equivalent_wavevectors": 2, "frequency_cm-1": 60, "speed_km_per_s": 7.2, "lifetime_ps": 33, "percent_of_heat": 7.3}, {"branch": 2, "at": "q = (1/3, 0, −1/5)", "equivalent_wavevectors": 2, "frequency_cm-1": 37, "speed_km_per_s": 3.5, "lifetime_ps": 54, "percent_of_heat": 3.8}, {"branch": 1, "at": "q = (0, 1/7, 0)", "equivalent_wavevectors": 2, "frequency_cm-1": 42, "speed_km_per_s": 3.2, "lifetime_ps": 34, "percent_of_heat": 2.7}, {"branch": 1, "at": "q = (1/3, 0, 0)", "equivalent_wavevectors": 2, "frequency_cm-1": 32, "speed_km_per_s": 4.1, "lifetime_ps": 36, "percent_of_heat": 2.6}, {"branch": 1, "at": "q = (1/3, 0, −1/5)", "equivalent_wavevectors": 2, "frequency_cm-1": 37, "speed_km_per_s": 3.1, "lifetime_ps": 45, "percent_of_heat": 2.5}, {"branch": 2, "at": "q = (1/3, 1/7, 0)", "equivalent_wavevectors": 4, "frequency_cm-1": 57, "speed_km_per_s": 3.1, "lifetime_ps": 20, "percent_of_heat": 2.2}, {"branch": 1, "at": "q = (0, 0, 1/5)", "equivalent_wavevectors": 2, "frequency_cm-1": 41, "speed_km_per_s": 3.6, "lifetime_ps": 24, "percent_of_heat": 1.7}, {"branch": 1, "at": "q = (1/3, 1/7, 0)", "equivalent_wavevectors": 4, "frequency_cm-1": 52, "speed_km_per_s": 3.3, "lifetime_ps": 14, "percent_of_heat": 1.7}], "heat_capacity_weighted_anharmonic_linewidth_percent_of_frequency": 1.7, "cubic_forces_at_classical_thermal_displacements_percent_of_harmonic": 14, "four_phonon_percent_of_heat_carrying_phonons_scattering": 6, "tunnelling_percent_of_conductivity": 15}, "ground_state": {"method": "r²SCAN+U", "program": "dft", "energy_above_hull_meV_per_atom": 0, "magnetic_order": "ferromagnetic", "kind_of_order_is_decided_in_this_method": false}, "notes_on_the_results": {"notes": ["The direction of the lowest principal value lies 9° from the normal to b and c.", "The conductivity would be 6% higher without four-phonon scattering, and 1% lower in the relaxation-time approximation.", "Our own correction for the longest sound waves, which phono3py's mesh samples poorly, gives 12% of the conductivity.", "The grains' walls are taken to scatter every phonon. The conductivity in grains includes 0.99 W/(m K) of tunnelling, which was calculated again with the walls' scattering added to the modes' widths. The values by axis within one grain include tunnelling.", "Tunnelling isn't calculated again for the mean values without four-phonon scattering and with one isotope of each element, but is held at 0.99 W/(m K).", "By the fitted force constants, the lowest optical mode at Γ is 89 cm⁻¹, moving the atoms mostly along b, with 98% of its kinetic energy on U; and the lowest mode of the waves that double the cell, at q = (1, 0, 1/2), is 70 cm⁻¹, moving the atoms mostly along b, with 87% of its kinetic energy on U and 10% on O. A mode can be low because its atoms are heavy, so these shares needn't show which atom is held most loosely.", "A separate calculation of its harmonic spectrum, by frozen waves, found no imaginary mode at its own wavevectors.", "The remaining notes are on the crystal's structure and ground state.", "The magnetic order is undecided, since the lowest states are too close to rank with confidence.", "The gap depends on the order: in r²SCAN+U and on the same k-points, another state, with opposed spins and no net moment, has a gap that is 0.46 eV wider."]}, "run_times": {"this_property": ["Drawing of randomly displaced supercells: 3 s on 4 vCPUs (AMD EPYC).", "r²SCAN+U single point, 73 runs (spin-polarised): from 1.9 min (78 atoms, 8 k-points) to 18 min (130 atoms, 18 k-points) on 16 vCPUs, summing to 6.3 h.", "r²SCAN+U single point (130 atoms, 8 k-points, spin-polarised): 13 min on 32 vCPUs (AMD EPYC).", "r²SCAN+U single point, with its SCF unconverged (130 atoms, 8 k-points, spin-polarised): 18 min on 16 vCPUs (AMD EPYC).", "PBEsol+U single point, 2 runs (26 atoms, 48 k-points, spin-polarised): 53 s to 3.6 min each on 4 vCPUs (AMD EPYC).", "PBEsol+U search for the lowest filling of the orbitals (26 atoms, 12 k-points, spin-polarised, light settings): 2.9 min on 4 vCPUs (AMD EPYC).", "PBEsol+U relaxation, 3 runs (26 atoms, spin-polarised): from 3.0 min (48 k-points, 8 steps) to 4.9 min (200 k-points, 2 steps) on 16 vCPUs (AMD EPYC), summing to 12 min.", "PBEsol+U single point with band energies, 2 runs (26 atoms, 200 k-points, spin-polarised): 54 s (bands at 20 k-points) and 78 s (bands at 92 k-points) on 16 vCPUs (AMD EPYC).", "PBEsol+U DFPT permittivity and Born charges with their ground state (26 atoms, 64 k-points, spin-polarised): 9.6 min on 16 vCPUs (AMD EPYC).", "phono3py and FourPhonon, phonon Boltzmann transport with three-phonon scattering and randomly sampled four-phonon processes, after a fit of force constants to given forces (26 atoms, 210 three-phonon q-points): 6.1 min on 16 vCPUs (Intel Xeon).", "Together these used 121 vCPU-hours."]}}